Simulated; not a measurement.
{"formula": "La3TiP5", "space_group": "P6_3/mcm", "property": "orbital make-up of the electronic states", "method": {"name": "r²SCAN, with Löwdin's projections of the states", "program": "our DFT code", "known_error": "In our tests on 61 crystals, our DFT code and VASP agreed within 0.05 eV on a centre and 1 point on a share nine times in ten, but another choice of orbitals often changes a share by 10 to 60% of itself, and typically moves a centre by 0.1 eV, or by 0.3 for an early metal's d and 0.7 for a metal's p."}, "notes": ["Our DFT code projects the states on free atoms' orbitals, made orthogonal by Löwdin's method, and our own script averages over energy, so counts and shares are approximate.", "A shell's centre is the mean energy of the middle 80% of its filled states, over all its element's atoms, and its marks are the means around their 10% and 90% points. Its count includes its share of the bonds, so a formally empty shell has one too.", "Energies are from the Fermi level, and states are counted down to −12 eV, or −17 for La 5d, Ti 3d and P 3p. A shell may have gaps between its marks, so its centre is a mean and needn't be a level. Weight in a distant band can pull a mark far out, and the centre too.", "Densities of states are of both spins, and are converged to about 5%, except beside narrow peaks and in dips. Those at the Fermi level are averaged over about 0.1 eV, so beside a steep edge they take in its tail.", "The rest of the states lies in shells that aren't named, such as most elements' outer s, or in no orbital, as between the atoms. Most metals' empty p shells aren't projected on, so their neighbours' counts and shares take in part of that weight.", "The d shell of La is wide enough to take in part of the neighbours' states, so its weight in the filled states and at the Fermi level can be too high.", "The f shell of La is empty in the free atom, so its count is mixed in from other states, and its weight in the filled states and at the Fermi level depends much on the projection."], "values": {"filled_shells": {"La 5d": {"electrons_per_atom": 2.0, "centre_eV": null, "lower_mark_eV": null, "upper_mark_eV": -1.2}, "La 4f": {"electrons_per_atom": 0.2, "centre_eV": -1.64, "lower_mark_eV": -5.1, "upper_mark_eV": -0.4}, "Ti 3d": {"electrons_per_atom": 2.8, "centre_eV": -2.5, "lower_mark_eV": null, "upper_mark_eV": -0.8}, "P 3p": {"electrons_per_atom": 3.7, "centre_eV": -2.44, "lower_mark_eV": -4.3, "upper_mark_eV": -0.8}}, "states_at_the_fermi_level_per_eV_per_atom": 0.24, "mean_states_per_eV_per_atom_in_ranges_from_the_fermi_level": {"−1.5 to 0 eV": 0.51, "−0.3 to 0 eV": 0.26, "0 to 0.3 eV": 0.32, "0 to 1.5 eV": 0.47}, "shares_at_the_fermi_level_percent": {"P 3p": 67, "La 5d": 11, "Ti 3d": 10, "La 4f": 7, "the rest": 5}, "states_at_the_fermi_level_per_eV_per_atom_of_its_element": {"La 5d": 0.079, "La 4f": 0.052, "Ti 3d": 0.22, "P 3p": 0.29}}, "structure": {"cell": {"a": 8.792, "c": 5.79}, "sites": [["La", "6g", 0.3802, 0, 0.25], ["Ti", "2b", 0, 0, 0], ["P", "4d", "1/3", "2/3", 0], ["P", "6g", 0.7629, 0, 0.25]], "relaxed_in": "r²SCAN", "starting_structure": "a calculated one from the Open Quantum Materials Database"}, "ground_state": {"method": "r²SCAN", "program": "our DFT code", "energy_above_hull_meV_per_atom": 89, "magnetic_order": "none"}, "notes_on_the_results": {"notes": ["Part of La 5d lies far down, among the s bands, which pull its lower mark down to −9.8 eV, and can pull its centre too, which comes out at −3.47 eV, so neither is given as a value.", "Part of Ti 3d lies far down, among the s bands, which pull its lower mark down to −6.3 eV, so that isn't given as a value.", "Within 1.5 eV of the Fermi level the density of states, per eV and atom and averaged over about 0.1 eV, is highest (1.14) at +1.00 eV. It stays above half of that from +0.83 to +1.38 eV. Within 1.5 eV of the Fermi level it is lowest (0.049) at +0.60 eV."]}, "run_times": {"this_property": ["Our DFT code, r²SCAN single point with density of states (18 atoms, 150 k-points, 972-point k-mesh for the density of states): 32 s on 16 vCPUs (AMD EPYC)."]}}